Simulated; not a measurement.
{"formula": "Ca4Y3ScSe8", "space_group": "R-3m", "property": "optical response and colour of a metal", "method": {"name": "r²SCAN", "program": "dft", "known_error": "In our tests on 21 metals, its reflectance near 633 nm missed the measured one by 4 percentage points in the median, but by 19 to 28 in copper, TiN and AuAl₂, and in an earlier test by 38 in VN."}, "notes": ["The spectrum is that of independent particles, without local fields or spin–orbit coupling. The free electrons' damping isn't calculated, but taken as 0.1 eV. The transitions between bands are smeared by 0.1 eV, and their lifetimes, which would smooth peaks and dips, are left out.", "A reflectance is a flat surface's at normal incidence, and the colour is that of its mirror reflection in daylight. They and ε are means over polarisations. The film is free-standing and has that mean ε, and the sunlight is AM1.5G. The sphere is far smaller than the wavelength, and a value for a range is a mean over photon energy. The dip is the lowest clear local minimum from 390 to 750 nm, and its place is only rough.", "The lowest plasmon is taken as the first energy at which ε₁ rises through zero with an ε₂ under 2, or under 5 if that zero is sharp. The strongest peak of energy loss can lie far higher."], "values": {"unscreened_plasma_energy_of_free_electrons_eV": 4.06, "least_unscreened_plasma_energy_over_polarisations_eV": 3.27, "polarisation_of_plasmon_and_onset": "across c", "lowest_plasmon_eV": 1.95, "interband_onset_eV": null, "width_of_clear_window_above_plasmon_eV": 1.46, "reflectance_percent": {"450 nm": 10, "550 nm": 6, "633 nm": 18, "650 nm": 24}, "permittivity_at_633_nm": {"ε1": 0.07, "ε2": 1.7}, "dip_in_reflectance": {"wavelength_nm": 540, "reflectance_percent": 6}, "interband_ε2": {"0.5 eV": 1.4, "0.75 eV": 1.1, "1 eV": 4.3, "1.25 eV": 5.3, "1.5 eV": 2.7, "2 eV": 1.4, "3 eV": 0.69, "5 eV": 5.9}, "colour_CIELAB": {"L*": 34, "a*": 23, "b*": -5, "C*": 24}, "sunlight_absorbed_by_an_opaque_piece_percent": 57, "daylight_through_a_10_nm_film_percent": 87, "width_of_hyperbolic_range_eV": 0.04, "absorption_of_a_small_sphere_in_water_um2_per_um3": {"400 to 700 nm": 11, "700 to 1350 nm": 30}, "mean_interband_ε2_from_800_to_2500_nm": 3.3}, "structure": {"cell": {"a": 8.147, "c": 20.302}, "sites": [["Ca", "3a", 0, 0, 0], ["Ca", "9e", 0.5, 0, 0], ["Y", "9d", 0.5, 0, 0.5], ["Sc", "3b", 0, 0, 0.5], ["Se", "6c", 0, 0, 0.249], ["Se", "18h", 0.1634, 0.8366, 0.5805]], "relaxed_in": "r²SCAN", "starting_structure": "a calculated one from the Alexandria database"}, "ground_state": {"method": "r²SCAN", "program": "dft", "energy_above_hull_meV_per_atom": 30, "magnetic_order": "none"}, "notes_on_the_results": {"notes": ["The free electrons' plasma energy is 4.06 eV (4.4 across c and 3.3 along c). The plasmon is given for light polarised across c, where the crystal conducts best. With the transitions between bands, the lowest plasmon lies at 1.95 eV, where that polarisation's ε₁ rises through zero and ε₂, with the free electrons' part, is 1.1. By axis, the lowest plasmons are: 1.95 eV across c and 0.86 eV along c.", "Up to 8 eV, the mean ε₂ of the transitions between bands has local peaks of 7.6 at 1.2 eV and 8.5 at 6.0 eV. For light polarised across c, the ε₂ of the transitions between bands is already over 1 at 0.3 eV, the lowest energy that is looked at, so no onset is given. But it falls under 1 higher up. Counting only energies below 5 eV, it stays there longest from 1.63 eV, and that stretch ends at 3.41 eV. It stays under 1 from the plasmon up to 3.41 eV, which is a clear window of 1.46 eV.", "At 633 nm, depending on the polarisation, it reflects 16% across c and 23% along c, a contrast of 7 points.", "Between 0.5 and 5 eV, a small sphere of it in water absorbs with its most prominent peak at 1.57 eV, where its cross-section for each volume is 79 μm² per μm³ and ε is −3.2 + 1.6i for the polarisation that absorbs most. The sphere's plasmon needs ε₁ near −3.5 and a small ε₂.", "From 0.87 eV to 1.12 eV, ε₁ is negative for one polarisation and positive for another, and that is the widest of several such stretches. But to count as hyperbolic it has to be larger in size than ε₂ in both, and no such range is 0.05 eV wide. Within that stretch it comes nearest at 0.96 eV, where ε is −15 + 3.6i across c and 7.1 + 6.4i along c."]}, "run_times": {"this_property": ["r²SCAN single point with independent-particle optics (16 atoms, 196 k-points, 255 bands, k·p interpolation between the k-points): 6.5 min on 4 vCPUs (Intel Xeon)."]}}